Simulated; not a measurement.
{"formula": "CaLa2Y2", "space_group": "R-3m", "property": "Bader charges", "method": {"name": "r²SCAN, with Bader's analysis of the density", "program": "our DFT code", "known_error": "In our tests on over 100 crystals, our DFT code's and VASP's mean charges of an element differed by 0.01 e in the median, and by about 0.3 e at most, in perchlorates, where our DFT code's match a calculation with all the electrons."}, "notes": ["Sites are numbered by element in the order of the structure's list, and are given only where an element's atoms differ by 0.05 e or more.", "A range is over the atoms of one site, which the magnetic order or its distortion makes unlike.", "A Bader charge is not an oxidation state: in a salt it's usually smaller, and in an alloy it also counts how the atoms share the space.", "Our own script averages the atoms' charges, and gives any maximum of the density on a bond between two like atoms of a non-metal or metalloid to those atoms.", "Electrons between the atoms, as in an electride, count as an atom's unless the density has a maximum there.", "The remaining notes are on the crystal's structure and ground state.", "r²SCAN can give a metal moments that are too large, or that the real one lacks, and can choose the wrong order."], "structure": {"cell": {"a": 3.732, "c": 46.362}, "sites": [["Ca", "3a", 0, 0, 0], ["La", "6c", 0, 0, 0.4041], ["Y", "6c", 0, 0, 0.1984]], "relaxed_in": "r²SCAN", "starting_structure": "a calculated one from the Alexandria database"}, "values": {"mean_charges_e": {"Ca": 0.76, "La": -0.49, "Y": 0.13}, "charges_of_unlike_sites_e": {"La": {"from": -0.52, "to": -0.46}}, "mean_basin_volumes_Å3": {"Ca": 25.2, "La": 46.6, "Y": 33.8}, "electrons_outside_the_atoms_per_formula_unit": 0.04}, "ground_state": {"method": "r²SCAN", "program": "our DFT code", "energy_above_hull_meV_per_atom": 27, "magnetic_order": "antiferromagnetic"}, "notes_on_the_results": {"notes": ["The density has maxima away from the nuclei, whose 0.04 electrons per formula unit belong to no atom."]}, "run_times": {"this_property": ["Our DFT code, r²SCAN single point with Bader charges, 2 runs (5 atoms, 675 k-points, spin-polarised): 3.9 to 11 min each on 4 vCPUs (AMD EPYC)."]}}